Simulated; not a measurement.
{"formula": "CuB4O7", "space_group": "Cmcm", "property": "lattice thermal conductivity", "of": {"temperature_K": 300}, "method": {"name": "the phonons' Boltzmann equation with three-phonon, four-phonon and isotope scattering but none by spins, and wave-like tunnelling between branches, on forces from r²SCAN", "program": "The DFT code, phono3py 4.13 and FourPhonon 1.3, with our own scripts for the force constants", "known_error": "In our test of r²SCAN near 300 K on 44 crystals that are bonded in three dimensions, it lay typically 13% above single crystals' measured values and 50% above polycrystals', and one in ten was off by a factor of 2. None of those was a metal or a magnet, or held hydrogen."}, "notes": ["The crystal is taken as perfectly ordered, and any mixing of its elements on one kind of site, as in a solid solution, would usually lower the conductivity, and greatly if their masses differ widely.", "The conductivity is a mean over directions, for the perfect lattice as it is at 0 K, whether or not that survives to this temperature.", "The force constants were fitted to the forces in 30 randomly displaced supercells, with Born charges found by perturbation theory with PBEsol+U, on the crystal as relaxed in that, with a U of 7 eV on Cu.", "The strongest bonds set the cubic forces' share, which says little of a loosely held atom.", "The carriers' medians are weighted by the heat that each mode carries, and that of the free path needn't be the product of the other two. These medians follow whichever modes still carry the heat, so more scattering can raise them.", "Branches are counted from the lowest at each wavevector.", "The phonons' mesh has 294 wavevectors, and a listed mode's share of the heat is that of all its equivalent wavevectors together. The modes nearest Γ also stand for the longer waves that the mesh misses, so their shares, and those of the lowest frequencies, depend on the mesh.", "Tunnelling between branches is in the conductivity, and is left out of the shares of the heat and of the medians.", "The grains' walls are taken to scatter every phonon. The values by axis within one grain have the bulk crystal's tunnelling.", "An element's sites are numbered in the order in which the structure lists them.", "The heat capacity and the diffusivity too are the vibrations' alone.", "Wavevectors q are in the reciprocal axes of the conventional cell.", "The remaining notes are on the crystal's structure and ground state.", "r²SCAN can choose the wrong magnetic order, or give one to a crystal that really has none."], "caution": "The crystal's structure or ground state is in some doubt; see the notes after the results.", "values": {"conductivity_W_per_m_K": 30, "conductivity_by_axis_W_per_m_K": {"a": 26, "b": 28, "c": 36}, "isotopically_pure_conductivity_W_per_m_K": 31, "conductivity_in_100_nm_grains_W_per_m_K": 14, "conductivity_by_axis_within_one_100_nm_grain_W_per_m_K": {"a": 12, "b": 11, "c": 19}, "frequency_below_which_heat_is_carried_in_100_nm_grains_cm-1": {"50%": 178, "90%": 486}, "percent_of_heat_by_the_lowest_three_branches_in_100_nm_grains": 46, "lattice_thermal_diffusivity_mm2_per_s": 11, "isochoric_heat_capacity_MJ_per_m3_K": 2.77, "heat_carriers": {"median_free_path_nm": 130, "median_speed_km_per_s": 5.3, "median_lifetime_ps": 23, "percent_of_heat_capacity_that_carries_half_the_heat": 0.62}, "frequency_below_which_heat_is_carried_cm-1": {"50%": 108, "90%": 337}, "percent_of_heat_by_frequency_cm-1": {"0 to 50": 10, "50 to 100": 34, "100 to 150": 24, "150 to 200": 10, "200 to 250": 7, "250 to 300": 3, "300 to 350": 4, "350 to 400": 3, "400 to 450": 1, "450 to 500": 1, "over 500": 4}, "percent_of_heat_by_branch": {"1": 23, "2": 30, "3": 18, "4": 4, "5": 3, "6": 3, "7 to 72": 19}, "modes_that_carry_the_most_heat": [{"branch": 2, "at": "q = (0, 1/7, 0)", "equivalent_wavevectors": 2, "frequency_cm-1": 46, "speed_km_per_s": 6.1, "lifetime_ps": 250, "percent_of_heat": 6.8}, {"branch": 2, "at": "q = (0, 0, 1/7)", "equivalent_wavevectors": 2, "frequency_cm-1": 57, "speed_km_per_s": 5.8, "lifetime_ps": 130, "percent_of_heat": 4.7}, {"branch": 1, "at": "q = (0, 1/7, 0)", "equivalent_wavevectors": 2, "frequency_cm-1": 40, "speed_km_per_s": 5.5, "lifetime_ps": 160, "percent_of_heat": 3.4}, {"branch": 3, "at": "q = (0, 0, 1/7)", "equivalent_wavevectors": 2, "frequency_cm-1": 101, "speed_km_per_s": 10, "lifetime_ps": 31, "percent_of_heat": 3.3}, {"branch": 2, "at": "q = (1/3, 1/7, 1/7)", "equivalent_wavevectors": 8, "frequency_cm-1": 96, "speed_km_per_s": 5.6, "lifetime_ps": 32, "percent_of_heat": 3.1}, {"branch": 1, "at": "q = (1/3, 1/7, 0)", "equivalent_wavevectors": 4, "frequency_cm-1": 68, "speed_km_per_s": 5.1, "lifetime_ps": 65, "percent_of_heat": 3.0}, {"branch": 3, "at": "q = (1/3, 0, 0)", "equivalent_wavevectors": 2, "frequency_cm-1": 109, "speed_km_per_s": 9.7, "lifetime_ps": 27, "percent_of_heat": 2.9}, {"branch": 3, "at": "q = (0, 1/7, 1/7)", "equivalent_wavevectors": 4, "frequency_cm-1": 119, "speed_km_per_s": 8.7, "lifetime_ps": 23, "percent_of_heat": 2.8}], "heat_capacity_weighted_anharmonic_linewidth_percent_of_frequency": 0.56, "cubic_forces_at_classical_thermal_displacements_percent_of_harmonic": 10, "four_phonon_percent_of_heat_carrying_phonons_scattering": 5, "tunnelling_percent_of_conductivity": 2}, "structure": {"cell": {"a": 10.8, "b": 6.477, "c": 5.107}, "sites": [["Cu", "4c", 0, 0.2207, 0.25], ["B", "8e", 0.2031, 0, 0], ["B", "8g", 0.1138, 0.6869, 0.25], ["O", "4c", 0, 0.576, 0.25], ["O", "8g", 0.2205, 0.5226, 0.25], ["O", "16h", 0.1269, 0.1833, 0.5202]], "relaxed_in": "r²SCAN", "starting_structure": "a calculated one from the Materials Project"}, "ground_state": {"method": "r²SCAN", "program": "dft", "energy_above_hull_meV_per_atom": 25, "magnetic_order": "antiferromagnetic"}, "notes_on_the_results": {"notes": ["The forces are those of the antiferromagnetic state that was calculated, at 0 K. Its spins then have less symmetry than the crystal, so the fit averages the force constants over their domains, and misses the harmonic forces by 0.4%. Heat that the spins carry is left out, and so is their scattering of phonons. That scattering would lower the lattice's part, above all where the spins are disordered. In our test at 300 K, MnF₂, MnO and MnTe, and NiO and Fe₂O₃ with a U, came out at 0.7 to 1.4 times their measured conductivities, but Cr₂O₃ at 3.4 times.", "The conductivity would be 5% higher without four-phonon scattering, and 1% lower in the relaxation-time approximation.", "Our own correction for the longest sound waves, which phono3py's mesh samples poorly, gives 18% of the conductivity.", "Tunnelling isn't calculated again for the mean values without four-phonon scattering, with one isotope of each element and in grains, but is held at 0.51 W/(m K).", "By the fitted force constants, the lowest optical mode at Γ is 145 cm⁻¹, moving the atoms mostly along b, with 99% of its kinetic energy on Cu; and the lowest mode of the waves that double the cell, at q = (1/2, 1/2, 0), is 125 cm⁻¹, with 70% of its kinetic energy on Cu and 22% on O (15% on O3).", "A separate calculation of its harmonic spectrum, by frozen waves, found no imaginary mode at its own wavevectors.", "The remaining notes are on the crystal's structure and ground state.", "Without a U, the gap in r²SCAN of a compound with moments on an open d shell can be several times too narrow."]}, "run_times": {"this_property": ["Drawing of randomly displaced supercells: 3 s on 4 vCPUs (Intel Xeon).", "r²SCAN single point, 34 runs (spin-polarised): from 22 s (144 atoms, 4 k-points) to 4.7 min (240 atoms, 12 k-points) on 16 vCPUs (AMD EPYC), summing to 47 min.", "PBEsol+U single point, 3 runs (48 atoms, spin-polarised): from 9 s (30 k-points) to 35 s (108 k-points) on 16 vCPUs (AMD EPYC), summing to 54 s.", "PBEsol+U search for the lowest filling of the orbitals (48 atoms, 12 k-points, spin-polarised, light settings): 33 s on 4 vCPUs (AMD EPYC).", "PBEsol+U relaxation (48 atoms, 30 k-points, spin-polarised, 6 steps): 20 s on 16 vCPUs (AMD EPYC).", "PBEsol+U single point with band energies, 3 runs (48 atoms, 108 k-points, spin-polarised): from 39 s (bands at 30 k-points) to 81 s (bands at 146 k-points) on 16 vCPUs (AMD EPYC), summing to 2.9 min.", "PBEsol+U DFPT permittivity and Born charges with their ground state (48 atoms, 45 k-points, 96-point k-mesh for the field's response in a reduced basis, spin-polarised): 13 min on 16 vCPUs (AMD EPYC).", "phono3py and FourPhonon, phonon Boltzmann transport with three-phonon scattering and randomly sampled four-phonon processes, after a fit of force constants to given forces (24 atoms, 294 three-phonon q-points): 5.5 min on 16 vCPUs (AMD EPYC).", "Together these used 19 vCPU-hours."]}}